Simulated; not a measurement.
{"formula": "Ti3CAs", "space_group": "Cmcm", "property": "plasma frequency and Fermi velocity", "method": {"name": "r²SCAN", "program": "The DFT code and BoltzTraP2 26.3.1", "known_error": "In our tests on 28 metals, its plasma frequencies missed the measured ones by 13% in the median and were mostly too high, most of all in the magnets Fe and FeSn, at 1.7 and 2.6 times the measured."}, "notes": ["BoltzTraP2 interpolated the bands from 264 irreducible k-points. The sums over the Fermi surface are at 300 K, without spin–orbit coupling. The plasma frequency is Drude's, unscreened. All electrons are taken to have one mean free path λ, which isn't calculated. Correlations that make electrons heavier are left out."], "values": {"plasma_frequency_eV": 3.04, "rms_fermi_velocity_1e5_m_per_s": 3.25, "resistivity_times_mean_free_path_1e-16_ohm_m2": 18.2, "lowest_plasma_frequency_eV": 2.34, "highest_plasma_frequency_eV": 3.83, "resistivity_times_mean_free_path_along_best_axis_1e-16_ohm_m2": 11.7, "resistivity_times_mean_free_path_along_worst_axis_1e-16_ohm_m2": 29.2}, "structure": {"cell": {"a": 3.271, "b": 10.303, "c": 8.122}, "sites": [["Ti", "4c", 0, 0.0543, 0.25], ["Ti", "8f", 0, 0.3709, 0.0522], ["C", "4a", 0, 0, 0], ["As", "4c", 0, 0.747, 0.25]], "relaxed_in": "r²SCAN", "starting_structure": "a calculated one from the Alexandria database"}, "ground_state": {"method": "r²SCAN", "program": "dft", "energy_above_hull_meV_per_atom": 0, "magnetic_order": "none"}, "notes_on_the_results": {"notes": ["The plasma frequency is 3.83 eV along a, 2.76 along c and 2.34 along b, with a root mean square of 3.04. On their own k-mesh, these sums have 0.46 states per eV and atom at the Fermi level.", "The resistivity times λ is 11.7 × 10⁻¹⁶ Ω m² along a, 22.4 along c and 29.2 along b, with a harmonic mean of 18.2."]}, "run_times": {"this_property": ["r²SCAN single point with band energies, 3 runs (10 atoms, 324 k-points): from 8 s (bands at 114 k-points) to 15 s (bands at 320 k-points) on 16 vCPUs (AMD EPYC), summing to 34 s.", "BoltzTraP2, band interpolation and Boltzmann transport, 2 runs (10 atoms, 5 bands): 3 s (114 irreducible k-points) and 3 s (264 irreducible k-points) on 4 vCPUs (Intel Xeon).", "Together these used 9.5 vCPU-minutes."]}}